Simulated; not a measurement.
{"formula": "Li2CoGeS4", "space_group": "Pc", "property": "band gap and magnetic moments under pressure", "method": {"name": "r²SCAN, from cells of slightly less and more volume with the shape and atoms relaxed, at 0 K", "program": "dft", "known_error": "In our tests of r²SCAN on nine mostly stiff crystals without moments, the gap's dE/d ln V was on average 1.0 eV from the measured one and its dE/dP 7 meV per GPa, though a soft crystal's error per GPa can be many times that, and those tests say nothing of a magnet's slopes."}, "notes": ["The remaining notes are on the crystal's structure and ground state.", "r²SCAN can choose the wrong magnetic order, or give one to a crystal that really has none."], "caution": "Some of these results are doubtful; see the notes after them.", "values": {"gap_slope_with_pressure_meV_per_GPa": -15.0, "gap_slope_with_log_volume_eV": 0.68, "least_direct_gap_slope_with_log_volume_eV": 0.47, "log_moment_slope_with_log_volume": 0.06, "hydrostatic_bulk_modulus_GPa": 45.4}, "structure": {"cell": {"a": 6.215, "b": 6.517, "c": 9.993, "beta": 128.37}, "sites": [["Li", "2a", 0, 0.1587, 0], ["Li", "2a", 0.2518, 0.331, 0.7559], ["Co", "2a", 0.7422, 0.3227, 0.2477], ["Ge", "2a", 0.494, 0.1767, 0.5021], ["S", "2a", 0.1271, 0.1913, 0.4937], ["S", "2a", 0.3919, 0.3198, 0.2673], ["S", "2a", 0.6178, 0.1478, 0.0121], ["S", "2a", 0.8394, 0.3428, 0.7341]], "relaxed_in": "r²SCAN", "starting_structure": "a calculated one from the Materials Cloud three-dimensional crystals database, as copied in the data set Massive Atomic Diversity"}, "ground_state": {"method": "r²SCAN", "program": "dft", "energy_above_hull_meV_per_atom": 0, "band_gap_eV": 1.54, "magnetic_order": "antiferromagnetic"}, "notes_on_the_results": {"notes": ["With 2% less and more volume (steps of 0.02 in ln V), and the shape and atoms relaxed, in the same magnetic order, the pressure changes by +0.95 and −0.87 GPa, which is a bulk modulus of 45.4 GPa. Each 1% of volume changes a by 0.31%, b by 0.28% and c by 0.38%, and the angles too.", "The r²SCAN gap changes by −14 meV when squeezed and by +13 meV when stretched, so dE/d ln V is 0.68 eV and dE/dP is −15.0 meV per GPa.", "The least direct gap changes by −10 meV when squeezed and by +9 meV when stretched, so its dE/d ln V is 0.47 eV and its dE/dP is −10.4 meV per GPa.", "The integral of the spin density's size, which is 0.37 μB per atom, changes by −0.13% when squeezed and by +0.12% when stretched, so d ln m/d ln V is 0.06.", "A slope of under 1 eV in the volume is within the method's error, so even its sign is unsure.", "The remaining notes are on the crystal's structure and ground state.", "Without a U, the gap in r²SCAN of a compound with moments on an open d shell can be several times too narrow."]}, "run_times": {"this_property": ["r²SCAN relaxation in a fixed cell, 7 runs (32 atoms, 60 k-points, spin-polarised): from 62 s (1 step) to 1.8 min (4 steps) on 16 vCPUs (AMD EPYC), summing to 9.8 min.", "r²SCAN single point with band energies, 3 runs (32 atoms, 60 k-points, bands at 28 k-points, spin-polarised): 55 to 77 s each on 16 vCPUs (AMD EPYC), summing to 3.2 min.", "Together these used 3.5 vCPU-hours."]}}